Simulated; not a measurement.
{"formula": "Pd5AgSb", "space_group": "P4/mmm", "property": "plasma frequency and Fermi velocity", "method": {"name": "r²SCAN", "program": "The DFT code and BoltzTraP2 26.3.1", "known_error": "In our tests on 28 metals, its plasma frequencies missed the measured ones by 13% in the median and were mostly too high, most of all in the magnets Fe and FeSn, at 1.7 and 2.6 times the measured."}, "notes": ["BoltzTraP2 interpolated the bands from 1071 irreducible k-points. The sums over the Fermi surface are at 300 K, without spin–orbit coupling. The plasma frequency is Drude's, unscreened. All electrons are taken to have one mean free path λ, which isn't calculated. Correlations that make electrons heavier are left out."], "values": {"plasma_frequency_eV": 5.56, "rms_fermi_velocity_1e5_m_per_s": 7.07, "resistivity_times_mean_free_path_1e-16_ohm_m2": 12.3, "lowest_plasma_frequency_eV": 5.25, "highest_plasma_frequency_eV": 6.13, "resistivity_times_mean_free_path_along_best_axis_1e-16_ohm_m2": 10.9, "resistivity_times_mean_free_path_along_worst_axis_1e-16_ohm_m2": 13.2}, "structure": {"cell": {"a": 4.028, "c": 7.342}, "sites": [["Pd", "1a", 0, 0, 0], ["Pd", "4i", 0, 0.5, 0.2697], ["Ag", "1c", 0.5, 0.5, 0], ["Sb", "1b", 0, 0, 0.5]], "relaxed_in": "r²SCAN", "starting_structure": "a calculated one from the Alexandria database"}, "ground_state": {"method": "r²SCAN", "program": "dft", "energy_above_hull_meV_per_atom": 45, "magnetic_order": "none"}, "notes_on_the_results": {"notes": ["The plasma frequency is 5.25 eV in the ab plane and 6.13 along c, with a root mean square of 5.56. On their own k-mesh, these sums have 0.40 states per eV and atom at the Fermi level.", "The resistivity times λ is 13.2 × 10⁻¹⁶ Ω m² in the ab plane and 10.9 along c, with a harmonic mean of 12.3."]}, "run_times": {"this_property": ["r²SCAN single point with band energies, 2 runs (7 atoms, 384 k-points): 14 s (bands at 72 k-points) and 15 s (bands at 175 k-points) on 4 vCPUs (AMD EPYC).", "r²SCAN single point with band energies, 5 runs (7 atoms, 384 k-points): from 6 s (bands at 405 k-points) to 17 s (bands at 320 k-points) on 16 vCPUs (AMD EPYC), summing to 58 s.", "BoltzTraP2, band interpolation and Boltzmann transport, 4 runs (7 atoms, 5 bands): from 10 s (405 irreducible k-points) to 17 s (1,071 irreducible k-points) on 4 vCPUs (AMD EPYC), summing to 51 s.", "Together these used 21 vCPU-minutes."]}}